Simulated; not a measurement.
{"formula": "ZnGa2SiAs4", "space_group": "I-42m", "property": "point defect", "of": {"defect": "Al on Zn's site"}, "method": {"name": "HSE06 supercell at one k-point, with the atoms held where r²SCAN left them after a search in PBEsol, and corrected for its size", "program": "VASP 6.6.1, with our DFT code for the band gap and the permittivities, and pydefect 0.10.1 for the correction", "known_error": "Twenty donors' levels were 0.13 eV from measured ones on average, but the eight deeper than 0.1 eV were 0.3 off and the worst 1.2."}, "notes": ["Charges from +1 to −1 were calculated, in a supercell of 48 atoms whose images lie 10.5 Å apart. There, at one mean-value k-point, away from Γ, VASP relaxed nine defect structures with PBEsol, and then, with r²SCAN, the best at each charge that the defect held. A relaxation stops, often at its first step in the second functional, once it is predicted to gain under 4 meV more in the first or 8 meV in the second, and that gain is counted. One that runs out of steps may have up to 50 meV left. The size correction (after Kumagai and Oba) uses a static permittivity of 13.1.", "Only the nearest neighbours are listed, so longer bonds may be left out.", "A shallow level's depth isn't the hybrid's own, since the model takes its mass and permittivity from the study in r²SCAN.", "The remaining notes are on the crystal's structure and ground state.", "The gap in r²SCAN is typically 20 to 30% too narrow, by our tests."], "structure": {"cell": {"a": 5.637, "c": 11.126}, "sites": [["Zn", "2a", 0, 0, 0], ["Ga", "4d", 0, 0.5, 0.25], ["Si", "2b", 0, 0, 0.5], ["As", "8i", 0.2435, 0.2435, 0.3781]], "relaxed_in": "r²SCAN", "starting_structure": "a calculated one from the Alexandria database"}, "values": {"host_band_gap_eV": 1.68, "stable_charges": [1, 0], "transition_levels": [{"charges": "+1/0", "above_valence_band_eV": 1.68, "below_conduction_band_eV": 0.0, "kind": "shallow donor"}]}, "ground_state": {"method": "r²SCAN", "program": "our DFT code", "energy_above_hull_meV_per_atom": 1, "magnetic_order": "none"}, "notes_on_the_results": {"notes": ["VASP then ran HSE06 on three of the defect's structures and on the perfect cell, with the atoms held. Those are the states that were stable in r²SCAN or might become so, and the hybrid hasn't tested any other charge. The valence-band top is the perfect cell's highest level, moved by r²SCAN's step from its k-point to the true top, and the gap of 1.7 eV is HSE06's by our DFT code.", "As the Fermi level rises through the gap, the defect's charge goes from +1 to 0. (+1/0) is shallow: no deeper state of its electron was found, and a hydrogen-like model with a calculated band mass of 0.1 free-electron masses binds it by under 0.01 eV. No negative state was found to be stable in the gap (though the crossing (+1/−1) lies only 0.34 eV inside the conduction band).", "Counting from the valence-band top, the study from r²SCAN's energies, in the same gap, has (+1/0) shallow, under 0.01 eV from the conduction-band bottom by a hydrogen-like model.", "At a charge of +1, it has 4 As at 2.47 Å, where Zn had 4 As at 2.45 Å."]}, "run_times": {"this_property": ["Our DFT code, r²SCAN single point (8 atoms, 75 k-points): 11 s on 4 vCPUs (AMD EPYC).", "Our DFT code, HSE06 single point with band energies (8 atoms, 5×5×5 k-mesh, bands at 3 k-points): 82 s on 16 vCPUs (AMD EPYC).", "Our DFT code, r²SCAN single point with band energies (8 atoms, 5×5×5 k-mesh, bands at 4 k-points): 11 s on 4 vCPUs (AMD EPYC).", "Our DFT code, r²SCAN DFPT Γ-point phonons, permittivity and Born charges with their ground state (8 atoms, 147 k-points, 8×8×8 k-mesh for the density and further k-points of its own for the field's response): 42 s on 16 vCPUs (AMD EPYC).", "pydefect, finite-size charge corrections, 10 runs: 2 to 5 s each on 4 vCPUs, summing to 28 s.", "Its runs, timed or not, include those on the perfect crystal, and the semilocal search for the defect's structures."]}}